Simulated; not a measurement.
{"formula": "K4B10O15(OH)4", "space_group": "C2/c", "property": "elastic stiffness", "method": {"name": "r²SCAN, from the stresses under strains of about 1% with the atoms relaxed, at 0 K", "program": "dft", "known_error": "In our tests of r²SCAN on semiconductors and insulators without moments, the bulk modulus was typically 6% from the measured one (167 crystals), and the shear modulus 4%, mostly too high (57)."}, "notes": ["The constants are the independent ones, in Voigt's notation, with x along a and y in the plane of a and b.", "The first three moduli are a polycrystal's, as Hill's means of Reuss's and Voigt's bounds, and they give the sound speeds and the Debye temperature. The hydrostatic bulk modulus is a single crystal's, in the limit of zero pressure. The minimum conductivity is Cahill's estimate of what vibrations alone would carry in the same solid fully disordered, at high temperature, and isn't the crystal's.", "An elastically stable crystal can still have unstable vibrations.", "The remaining notes are on the crystal's structure and ground state.", "The gap in r²SCAN is typically 20 to 30% too narrow, by our tests."], "structure": {"cell": {"a": 18.021, "b": 6.852, "c": 13.239, "beta": 95.19}, "sites": [["K", "8f", 0.0611, 0.1333, 0.4326], ["K", "8f", 0.2162, 0.3907, 0.347], ["H", "8f", 0.0625, 0.3428, 0.2239], ["H", "8f", 0.1684, 0.0912, 0.8451], ["B", "8f", 0.036, 0.34, 0.83], ["B", "8f", 0.0828, 0.1569, 0.6879], ["B", "8f", 0.109, 0.3909, 0.9977], ["B", "8f", 0.1303, 0.1645, 0.1453], ["B", "8f", 0.2259, 0.4038, 0.0993], ["O", "4e", 0, 0.5392, 0.25], ["O", "8f", 0.019, 0.2063, 0.6299], ["O", "8f", 0.0731, 0.4598, 0.9104], ["O", "8f", 0.0887, 0.2327, 0.0495], ["O", "8f", 0.0939, 0.2267, 0.233], ["O", "8f", 0.0957, 0.2191, 0.7866], ["O", "8f", 0.136, 0.0474, 0.6455], ["O", "8f", 0.1739, 0.4949, 0.0317], ["O", "8f", 0.2049, 0.0123, 0.8883], ["O", "8f", 0.2089, 0.2414, 0.1503]], "relaxed_in": "r²SCAN", "starting_structure": "a measured one from the Crystallography Open Database"}, "values": {"bulk_modulus_GPa": 36.4, "shear_modulus_GPa": 20.7, "young_modulus_GPa": 52.3, "poisson_ratio": 0.26, "elastically_stable": true, "elastic_constants_GPa": {"C11": 74.1, "C12": 25.7, "C13": 31.8, "C22": 64.3, "C23": 13.9, "C33": 62.6, "C44": 19.5, "C55": 31.7, "C66": 21.2, "C15": 21.3, "C25": -7.8, "C35": 15.7, "C46": -6.1}, "density_g_per_cm3": 2.34, "hydrostatic_bulk_modulus_GPa": 34.7, "bulk_modulus_bounds_GPa": [34.7, 38.2], "shear_modulus_bounds_GPa": [18.3, 23.1], "universal_anisotropy_index": 1.4, "bulk_over_shear_modulus": 1.76, "young_moduli_along_x_y_z_GPa": [41.3, 45.4, 46.3], "linear_compressibilities_along_x_y_z_per_TPa": [7.87, 8.6, 12.4], "longitudinal_sound_speed_km_per_s": 5.24, "transverse_sound_speed_km_per_s": 2.98, "mean_sound_speed_km_per_s": 3.31, "debye_temperature_K": 443, "minimum_lattice_thermal_conductivity_W_per_m_K": 1.3}, "ground_state": {"method": "r²SCAN", "program": "dft", "energy_above_hull_meV_per_atom": 0, "magnetic_order": "none"}, "run_times": {"this_property": ["r²SCAN relaxation in a fixed cell for the elastic constants, 9 runs (74 atoms, 30 k-points): from 24 s (4 steps) to 2.3 min (8 steps) on 16 vCPUs, summing to 12 min."]}}